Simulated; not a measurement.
{"formula": "CaIn2SnTe4", "space_group": "P2/m", "property": "Bader charges", "method": {"name": "r²SCAN+rVV10, with Bader's analysis of the density", "program": "our DFT code", "known_error": "In our tests on over 100 crystals, our DFT code's and VASP's mean charges of an element differed by 0.01 e in the median, and by about 0.3 e at most, in perchlorates, where our DFT code's match a calculation with all the electrons."}, "notes": ["Sites are numbered by element in the order of the structure's list, and are given only where an element's atoms differ by 0.05 e or more.", "A Bader charge is not an oxidation state: in a salt it's usually smaller, and in an alloy it also counts how the atoms share the space.", "Our own script averages the atoms' charges, and gives any maximum of the density on a bond between two like atoms of a non-metal or metalloid to those atoms.", "Electrons between the atoms, as in an electride, count as an atom's unless the density has a maximum there.", "The values leave out spin–orbit coupling."], "structure": {"cell": {"a": 7.673, "b": 4.404, "c": 7.761, "beta": 109}, "sites": [["Ca", "1a", 0, 0, 0], ["In", "1f", 0, 0.5, 0.5], ["In", "1g", 0.5, 0, 0.5], ["Sn", "1e", 0.5, 0.5, 0], ["Te", "2m", 0.2475, 0, 0.7469], ["Te", "2n", 0.2491, 0.5, 0.252]], "relaxed_in": "r²SCAN+rVV10", "starting_structure": "a calculated one from the Alexandria database"}, "values": {"mean_charges_e": {"Ca": 1.44, "In": 0.71, "Sn": 0.66, "Te": -0.88}, "charges_of_unlike_sites_e": {"In1": 0.68, "In2": 0.74, "Te1": -0.81, "Te2": -0.96}, "mean_basin_volumes_Å3": {"Ca": 14.7, "In": 23.3, "Sn": 25.8, "Te": 40.2}}, "ground_state": {"method": "r²SCAN+rVV10", "program": "our DFT code", "energy_above_hull_meV_per_atom": 96, "magnetic_order": "none"}, "run_times": {"this_property": ["Our DFT code, r²SCAN+rVV10 single point with Bader charges (8 atoms, 384 k-points): 16 s on 16 vCPUs (AMD EPYC)."]}}